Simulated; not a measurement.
{"material": "HfO2 with Al on 6.25% of the cation sites and Nb on 6.25% of the cation sites, as a (001) film at 0% biaxial strain", "wanted": "its permittivity, stiffness and piezoelectric constants", "series": ["Fluorite oxides with 2 Al on cation sites and 2 Nb on cation sites, in a cell of 32 formula units, as a (001) film at 0% strain: the host changes", "HfO2 with 2 X on cation sites and 2 Nb on cation sites, in a cell of 32 formula units, as a (001) film at 0% strain: the element X changes", "HfO2 with 2 Al on cation sites and 2 Nb on cation sites, in a cell of 32 formula units, as a (001) film: the strain changes"], "method": "Plane-wave PAW DFT in our DFT code, at 0 K, in a neutral periodic cell of 32 formula units, Hf28Al2Nb2O64, with a smooth cutoff centred at 570 eV (510 in HSE06). Structures were searched with the learned potential PET-MAD, and relaxed on the forces of r²SCAN+rVV10. The cations are in one fixed quasi-random arrangement. The search for the tetragonal phase leans against forms in which Hf and Zr lose their eighth bond, so such a form can lie lower. The film is a bulk cell with no surfaces, whose plane is held at this strain from the same composition's stress-free polar phase (positive is tensile). It can stretch and shear out of that plane. The other phases are clamped to that plane, each in the lowest of the orientations that fit it best. One that wasn't found may last in an orientation that fits less well. Values in r²SCAN, PBEsol and LDA are each relaxed again in that functional, on its own lattice. Gaps are between the last filled and the first empty level on four k-points that include Γ, after a search for lower electronic states, and HSE06's are on the r²SCAN+rVV10 structures. Optical permittivities and Born charges are by perturbation theory, on k-points that our DFT code refines. The ions' harmonic response, the stiffness and the Berry phases are by finite differences on the k-point (¼, ¼, ¼).", "definitions": "Permittivities are relative and at fixed strain, stiffnesses are at fixed field, and piezoelectric constants are the proper ones. All are those of one domain, with no part from moving walls, hopping defects or a change of phase. Axes 1, 2 and 3 are x, y and z, which lie along or near each cell's a, b and c. In the polar phase a is the long axis, and c points along the polarisation as counted from the fluorite structure. The tetragonal phase has a cell like the fluorite's, and its fourfold axis is that of its largest shift, which is usually a. d33f is along the normal of the film, with the plane across it clamped. A mean is a third of the trace. Stiffnesses are the slopes of the stress in the strained state, and C13 is that of σ3. The effective polar frequency is that at which one vibration with all the Born charges' strength would give the ions' part of the permittivity. The shifts are means along axis 3, for a field or a strain along it, and linearity is tested only there. Coordinations are Hoppe's effective ones.", "known_errors": ["Mean errors of r²SCAN+rVV10 against measurements at room temperature, with marks that were set beforehand: monoclinic and polar fluorites' static permittivity, 17% on 4 values (mark 25%); bulk yttria-stabilised zirconia's static permittivity, 21% on 4 values (mark 20%) and 44% on 1 change with doping, which misses; doped tetragonal and cubic films' static permittivity, 41% on 6 values (mark 25%), which misses; yttria-stabilised zirconia's optical permittivity, 9% on 1 value (mark 10%).", "For HfO2 and its alloys alone, the sizes were off by these amounts: static permittivity −31 to +145% (8 values).", "For ZrO2 and its alloys alone, the sizes were off by these amounts: static permittivity −11 to +27% (6 values); optical permittivity +9% (1 value).", "Laboratories differ by up to about half on these permittivities. Stiffnesses, piezoelectric constants, strained films and uncompensated vacancies weren't checked against measurements.", "Against denser k-meshes, in one or two doped cells, the semilocal permittivities, stiffnesses and e33 moved by 0.2% at most, and the shears' e by under 2%, but the one k-point splits tetragonal HfO2's two equal principal values by up to 6%.", "In 16 polar cells VASP, along our DFT code's patterns of shifts, differed on average by 2.9% in the ions' part of ε33, 3.7% in e33 and 0.6% in C33.", "In 3 doped hafnias, the standard deviation between two or three quasi-random arrangements was 0 to 2% in the monoclinic phase's mean static permittivity, 1 to 5% in the polar one's, 18 to 39% in the tetragonal one's and 7 to 43% in e33.", "In 5 doped zirconias, the standard deviation between two or three quasi-random arrangements was 0 to 1% in the monoclinic phase's mean static permittivity, 1 to 10% in the polar one's, 2 to 7% in the tetragonal one's and 3 to 32% in e33."], "doubts": ["Some of these results are doubtful; see the notes after them."], "phases": {"polar orthorhombic (Pca2₁)": {"mean_static_permittivity": {"r²SCAN+rVV10": 22.2, "r²SCAN": 23.2, "PBEsol": 23.5, "LDA": 22.0}, "static_permittivity_normal_to_the_film": {"r²SCAN+rVV10": 23.5, "r²SCAN": 24.8, "PBEsol": 24.4, "LDA": 22.6}, "static_permittivity_11_22_33": {"r²SCAN+rVV10": [18.9, 24.1, 23.5], "r²SCAN": [19.3, 25.5, 24.8], "PBEsol": [20.1, 25.9, 24.4], "LDA": [19.1, 24.3, 22.6]}, "mean_optical_permittivity": {"r²SCAN+rVV10": 4.77, "r²SCAN": 4.74, "PBEsol": 5.19, "LDA": 5.21}, "e33_C_per_m2": {"r²SCAN+rVV10": -1.52, "r²SCAN": -1.51, "PBEsol": -1.45, "LDA": -1.53}, "e31_C_per_m2": {"r²SCAN+rVV10": -2.37, "r²SCAN": -2.87, "PBEsol": -2.24, "LDA": -1.79}, "e32_C_per_m2": {"r²SCAN+rVV10": -1.71, "r²SCAN": -1.79, "PBEsol": -1.63, "LDA": -1.54}, "e15_C_per_m2": {"r²SCAN+rVV10": -0.41, "r²SCAN": -0.53, "PBEsol": -0.39, "LDA": -0.29}, "e24_C_per_m2": {"r²SCAN+rVV10": 0.65, "r²SCAN": 0.65, "PBEsol": 0.71, "LDA": 0.73}, "d33f_pm_per_V": {"r²SCAN+rVV10": -3.77, "r²SCAN": -3.81, "PBEsol": -3.8, "LDA": -3.85}, "C11_C22_C33_GPa": {"r²SCAN+rVV10": [348, 402, 404], "r²SCAN": [303, 397, 402], "PBEsol": [338, 385, 386], "LDA": [390, 406, 402]}, "C23_C13_C12_GPa": {"r²SCAN+rVV10": [133, 100, 130], "r²SCAN": [130, 84, 112], "PBEsol": [129, 100, 129], "LDA": [139, 120, 152]}, "C44_C55_C66_GPa": {"r²SCAN+rVV10": [92, 83, 125], "r²SCAN": [90, 72, 119], "PBEsol": [85, 78, 118], "LDA": [90, 89, 128]}, "gap_eV": {"r²SCAN+rVV10": 3.57, "r²SCAN": 3.58, "PBEsol": 3.16, "LDA": 3.17, "HSE06": 4.7}, "lattice_constants_A": {"r²SCAN+rVV10": [5.235, 4.979, 5.022], "r²SCAN": [5.257, 4.991, 5.037], "PBEsol": [5.23, 4.98, 5.02], "LDA": [5.179, 4.941, 4.976]}, "what_explains_them_in_r²SCAN+rVV10": {"angles_deg": [90.7, 89.2, 90.0], "volume_per_cation_site_A3": 32.72, "density_g_per_cm3": 9.931, "by_element": {"Al": {"coordination": 5.7, "bond_A": 1.96, "bader_charge_e": 2.6, "mean_born_charge_e": 3.43, "shift_against_O_pm_per_MV_per_cm": 0.37, "shift_against_O_pm_per_percent_of_strain": -0.54}, "Hf": {"coordination": 6.6, "bond_A": 2.124, "bader_charge_e": 2.73, "mean_born_charge_e": 5.21, "shift_against_O_pm_per_MV_per_cm": 0.78, "shift_against_O_pm_per_percent_of_strain": -1.12}, "Nb": {"coordination": 6.4, "bond_A": 2.036, "bader_charge_e": 2.88, "mean_born_charge_e": 6.09, "shift_against_O_pm_per_MV_per_cm": 0.69, "shift_against_O_pm_per_percent_of_strain": -0.67}, "O": {"coordination": 3.3, "bond_A": 2.105, "bader_charge_e": -1.37, "mean_born_charge_e": -2.57}}, "mean_stress_in_the_plane_GPa": 0.0, "anions'_mean_polar_shift_A": 0.258, "effective_polar_frequency_per_cm": 306, "ions'_part_of_the_permittivity_33": {"linear": 18.8, "between fields of ±1 MV/cm": 18.8}, "with_the_ions_clamped": {"e33_C_per_m2": 0.59, "C33_GPa": 460}, "ions'_part_of_e33_C_per_m2": {"linear": -2.1, "between strains of ±0.5%": -2.1}}}, "tetragonal (P4₂/nmc)": {"orientation": "It has its fourfold axis in the film's plane.", "mean_static_permittivity": {"r²SCAN+rVV10": 26.3, "r²SCAN": 23.6, "PBEsol": 24.7, "LDA": 29.6}, "static_permittivity_normal_to_the_film": {"r²SCAN+rVV10": 34.2, "r²SCAN": 28.3, "PBEsol": 29.8, "LDA": 40.7}, "static_permittivity's_principal_values": {"r²SCAN+rVV10": [16.4, 28.4, 34.3], "r²SCAN": [16.3, 25.7, 28.7], "PBEsol": [17.3, 26.9, 30.0], "LDA": [17.4, 30.4, 40.9]}, "mean_optical_permittivity": {"r²SCAN+rVV10": 4.7, "r²SCAN": 4.65, "PBEsol": 5.08, "LDA": 5.15}, "gap_eV": {"r²SCAN+rVV10": 3.64, "r²SCAN": 3.69, "PBEsol": 3.24, "LDA": 3.19, "HSE06": 4.75}, "lattice_constants_A": {"r²SCAN+rVV10": [5.235, 4.979, 5.07], "r²SCAN": [5.257, 4.991, 5.096], "PBEsol": [5.23, 4.98, 5.085], "LDA": [5.179, 4.941, 5.019]}, "share_of_Hf_and_Zr_with_eight_bonds_of_those_that_vacancies_allow": {"r²SCAN+rVV10": 0.39, "r²SCAN": 0.18, "PBEsol": 0.18, "LDA": 0.39}, "what_explains_them_in_r²SCAN+rVV10": {"angles_deg": [89.8, 90.3, 90.0], "volume_per_cation_site_A3": 33.04, "density_g_per_cm3": 9.835, "by_element": {"Al": {"coordination": 4.0, "bond_A": 1.796, "bader_charge_e": 2.59, "mean_born_charge_e": 3.25, "shift_against_O_pm_per_MV_per_cm": 1.25}, "Hf": {"coordination": 6.3, "bond_A": 2.111, "bader_charge_e": 2.73, "mean_born_charge_e": 5.17, "shift_against_O_pm_per_MV_per_cm": 1.22}, "Nb": {"coordination": 6.0, "bond_A": 2.017, "bader_charge_e": 2.88, "mean_born_charge_e": 6.06, "shift_against_O_pm_per_MV_per_cm": 1.21}, "O": {"coordination": 3.0, "bond_A": 2.082, "bader_charge_e": -1.36, "mean_born_charge_e": -2.55}}, "mean_stress_in_the_plane_GPa": -1.5, "anions'_mean_tetragonal_shift_along_a_b_c_A": [0.35, 0.01, 0.02], "effective_polar_frequency_per_cm": 271, "ions'_part_of_the_permittivity_33": {"linear": 29.4, "between fields of ±1 MV/cm": 29.6}}}, "monoclinic (P2₁/c)": {"orientation": "It has its long axis (when stress-free) along the film's normal and its twofold axis in the film's plane.", "mean_static_permittivity": {"r²SCAN+rVV10": 18.7, "r²SCAN": 19.1, "PBEsol": 19.6, "LDA": 18.7}, "static_permittivity_normal_to_the_film": {"r²SCAN+rVV10": 15.5, "r²SCAN": 15.9, "PBEsol": 16.2, "LDA": 15.4}, "static_permittivity's_principal_values": {"r²SCAN+rVV10": [15.3, 20.3, 20.5], "r²SCAN": [15.6, 20.5, 21.1], "PBEsol": [16.0, 21.4, 21.4], "LDA": [15.2, 20.2, 20.5]}, "mean_optical_permittivity": {"r²SCAN+rVV10": 4.67, "r²SCAN": 4.64, "PBEsol": 5.06, "LDA": 5.08}, "gap_eV": {"r²SCAN+rVV10": 3.57, "r²SCAN": 3.58, "PBEsol": 3.15, "LDA": 3.15, "HSE06": 4.68}, "lattice_constants_A": {"r²SCAN+rVV10": [5.235, 4.979, 5.218], "r²SCAN": [5.257, 4.991, 5.247], "PBEsol": [5.23, 4.98, 5.231], "LDA": [5.179, 4.941, 5.182]}, "what_explains_them_in_r²SCAN+rVV10": {"angles_deg": [98.4, 89.7, 90.0], "volume_per_cation_site_A3": 33.64, "density_g_per_cm3": 9.659, "by_element": {"Al": {"coordination": 5.3, "bond_A": 1.947, "bader_charge_e": 2.6, "mean_born_charge_e": 3.49, "shift_against_O_pm_per_MV_per_cm": 0.7}, "Hf": {"coordination": 6.7, "bond_A": 2.123, "bader_charge_e": 2.72, "mean_born_charge_e": 5.14, "shift_against_O_pm_per_MV_per_cm": 0.42}, "Nb": {"coordination": 6.5, "bond_A": 2.04, "bader_charge_e": 2.88, "mean_born_charge_e": 6.17, "shift_against_O_pm_per_MV_per_cm": 0.4}, "O": {"coordination": 3.3, "bond_A": 2.107, "bader_charge_e": -1.36, "mean_born_charge_e": -2.55}}, "mean_stress_in_the_plane_GPa": 1.2, "effective_polar_frequency_per_cm": 338, "ions'_part_of_the_permittivity_33": {"linear": 11.1, "between fields of ±1 MV/cm": 11.1}}}}, "r²SCAN+rVV10_structure_of_the_polar_phase": {"cell_A": [[10.469, 0.0, 0.0], [0.0, 9.958, 0.0], [0.137, -0.118, 10.042]], "fractional_positions": {"Al": "0.9692 0.0039 0.9829; 0.4648 0.5059 0.4857", "Hf": "0.9817 0.9885 0.5048; 0.0166 0.7643 0.7583; 0.0167 0.7639 0.2482; 0.9857 0.4896 0.0003; 0.9895 0.4934 0.4988; 0.0179 0.2562 0.7477; 0.0166 0.2511 0.2446; 0.7639 0.9894 0.7528; 0.7716 0.9917 0.2469; 0.7395 0.7597 0.0022; 0.7312 0.7512 0.4999; 0.7687 0.4926 0.2533; 0.7319 0.2558 0.0057; 0.7382 0.2582 0.5005; 0.4892 0.9932 0.9969; 0.4859 0.9902 0.5046; 0.5131 0.7502 0.7436; 0.5172 0.7586 0.2503; 0.4832 0.4902 0.0060; 0.5169 0.2631 0.7490; 0.2657 0.9893 0.7559; 0.2679 0.9891 0.2481; 0.2357 0.7583 0.0005; 0.2326 0.7585 0.5017; 0.2718 0.4908 0.7473; 0.2639 0.4913 0.2518; 0.2303 0.2492 0.9978; 0.2376 0.2568 0.4981", "Nb": "0.7697 0.4891 0.7530; 0.5158 0.2668 0.2628", "O": "0.8655 0.8601 0.8773; 0.8818 0.8513 0.6274; 0.8649 0.8547 0.3754; 0.8942 0.8644 0.1209; 0.9324 0.5881 0.8197; 0.8151 0.5850 0.5774; 0.9332 0.5926 0.3234; 0.8178 0.5898 0.0734; 0.8604 0.3576 0.8717; 0.8945 0.3589 0.6248; 0.8651 0.3574 0.3748; 0.8846 0.3537 0.1236; 0.9321 0.0908 0.8207; 0.8154 0.0908 0.5759; 0.9301 0.0924 0.3279; 0.8204 0.0893 0.0657; 0.6158 0.8830 0.8724; 0.6323 0.8888 0.6236; 0.6171 0.8995 0.3734; 0.6403 0.8952 0.1231; 0.6892 0.6502 0.8147; 0.5630 0.6444 0.5645; 0.6843 0.6618 0.3181; 0.5702 0.6585 0.0694; 0.6191 0.3984 0.8816; 0.6588 0.3810 0.6436; 0.6024 0.3972 0.3922; 0.6317 0.3941 0.1369; 0.6771 0.1538 0.8322; 0.5702 0.1583 0.5716; 0.6823 0.1706 0.3132; 0.5647 0.1625 0.0827; 0.3661 0.8550 0.8751; 0.3833 0.8539 0.6261; 0.3675 0.8610 0.3754; 0.3949 0.8576 0.1235; 0.4340 0.5895 0.8275; 0.3189 0.5911 0.5665; 0.4322 0.5917 0.3216; 0.3162 0.5879 0.0740; 0.3665 0.3531 0.8773; 0.4012 0.3693 0.6208; 0.3674 0.3606 0.3766; 0.3892 0.3491 0.1328; 0.4350 0.0898 0.8184; 0.3184 0.0908 0.5723; 0.4387 0.1048 0.3224; 0.3182 0.0858 0.0668; 0.1080 0.9022 0.8916; 0.1322 0.8961 0.6328; 0.1158 0.8973 0.3808; 0.1509 0.8776 0.1391; 0.1840 0.6631 0.8175; 0.0662 0.6617 0.5744; 0.1808 0.6580 0.3256; 0.0675 0.6550 0.0703; 0.1153 0.3942 0.8727; 0.1422 0.3933 0.6227; 0.1155 0.3913 0.3724; 0.1354 0.3878 0.1227; 0.1851 0.1621 0.8154; 0.0682 0.1591 0.5676; 0.1864 0.1605 0.3165; 0.0638 0.1429 0.0655"}}, "notes_on_the_results": {"doubts": ["In every method the tetragonal cell has distorted with the cell's own period, and only 18 to 39% of the Hf and Zr that could have eight bonds keep them. That can halve its permittivity."]}, "run_times": ["one phase's search with PET-MAD, and its r²SCAN+rVV10 relaxations in our DFT code, 6 runs (96 atoms): 183 to 680 s each on 8 vCPUs (AMD EPYC).", "one phase's r²SCAN+rVV10 relaxations in our DFT code as a clamped film, with starts and steps from PET-MAD, 3 runs (96 atoms): 426 to 599 s each on 8 vCPUs (Intel Xeon).", "r²SCAN+rVV10 relaxations and responses to fields and strains, for 3 phases, in our DFT code (96 atoms): 4,008 s on 16 vCPUs (AMD EPYC).", "the phases relaxed again in r²SCAN, in our DFT code, with steps from PET-MAD (96 atoms): 239 s on 8 vCPUs (AMD EPYC).", "r²SCAN relaxations and responses to fields and strains, for 3 phases, in our DFT code (96 atoms): 3,379 s on 16 vCPUs (Intel Xeon).", "the phases relaxed again in PBEsol, in our DFT code, with steps from PET-MAD (96 atoms): 233 s on 8 vCPUs (Intel Xeon).", "PBEsol relaxations and responses to fields and strains, for 3 phases, in our DFT code (96 atoms): 2,504 s on 16 vCPUs (Intel Xeon).", "the phases relaxed again in LDA, in our DFT code, with steps from PET-MAD (96 atoms): 267 s on 8 vCPUs (Intel Xeon).", "LDA relaxations and responses to fields and strains, for 3 phases, in our DFT code (96 atoms): 2,253 s on 16 vCPUs (Intel Xeon).", "HSE06 single points in our DFT code, with a search for lower electronic states (96 atoms): 1,734 s on 16 vCPUs (Intel Xeon)."]}